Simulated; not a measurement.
{"conductor": "Re (hcp)", "space_group": "P6_3/mmc (194)", "shape": "a free-standing (0001) film", "atoms_in_the_bare_cut's_repeat": "Re6", "nominal_thickness_nm_at_r²SCAN's_lattice": 1.34, "series": ["The (0001) films of Re (hcp)"], "about": "The ballistic conductance counts the channels that are open along the current, with the atoms at rest. It's the most that this perfect periodic structure could pass, with ideal contacts, and isn't a resistivity: a real line conducts far less once it's longer than a mean free path, and roughness can scatter its surface's states most.", "method": "Plane-wave PAW DFT in VASP, in r²SCAN, PBEsol, RPBE and PBEsol+SOC, at 450 eV, with the datasets Re, about 15 Å of vacuum and no dipole correction. The structure is r²SCAN's, and in PBEsol and RPBE it's scaled evenly to that method's own bulk volume, without being relaxed again. PBEsol+SOC adds spin–orbit coupling to PBEsol's converged potential, without further self-consistency. The self-consistent run, which gives the work function, has a Gaussian smearing of 0.06 eV, and k-points that span 60 Å or more. In its fixed potential we took the bands and their slopes at 1014 k-points in r²SCAN, on a mesh that is 3 times as fine near the Fermi level. Our own script then continued each level linearly across its cell of that mesh, found the chemical potential at 300 K, and averaged the number of open channels over the electrons' energies. The bulk's values are calculated likewise, along the same direction. The nominal thickness is that of a layer that holds the conductor's atoms at the bulk's mean volume for an atom. The excess energy is at 0 K, over as much of the bulk crystal as its atoms make. 1 fΩ m² is 10⁻¹⁵ Ω m², and one quantum is 77.5 µS.", "structure_found_by": "It's a flat cut through the crystal. It keeps r²SCAN's bulk lattice along its plane, in the shortest repeat. PBEsol relaxed all its atoms, both as cut and from a shaken start with no symmetry. The shaken one ended no lower, to within 4 meV, so r²SCAN then relaxed the other. Longer repeats and other packings weren't searched, so it needn't be the lowest form, and a real film might reconstruct or break up. r²SCAN's relaxation has 0.1 eV of smearing, and k-points that span 40 Å or more. With those it also tried a start with parallel moments and one with mixed signs. No moment of 0.1 μB stayed that lowers the cell by 3 meV, so the final runs start with no spin.", "tests": "Our sums gave free electrons' exact conductance within 1% in one, two and three dimensions, but they can miscount at a node or a small gap, usually upwards, unless the mesh there is very fine. Several metals' bulk conductances are within about 1% of those that a second code, our DFT code, gave by another method, and CoSi's and CuAl2's within 3%. A finer mesh moved most tested bulks' by at most about 1%. In seven films, of Cu, Ru, Mo, NiAl, MoP, CoSi and NbAs, a cutoff of 600 eV, 5 Å more vacuum, denser k-points or a finer mesh for the bands moved r²SCAN's conductance by at most 1.1%, its excess energy by 0.4% and its work function by 0.03 eV (0.7%). ", "lab_check": "The conductance hasn't been checked against measurements. The work functions missed our check, on 24 clean faces of ten elements, in films of 1.5 nm or more, against Derry, Kern and Worth's recommended values (as arXiv:1902.07811 quotes them). On average r²SCAN's were 0.28 eV (5.9%) off, PBEsol's 0.20 eV (4.2%) and RPBE's 0.41 eV (8.7%), mostly too low, where our mark was 5%. Their changes between faces were 38 to 43% off, against a mark of 35%, though about 89% had the right sign.", "results": {"r²SCAN": {"ballistic_conductance_along": {"[11-20]": {"in_quanta_of_2e2_over_h_per_nm_of_width": 19.9, "per_area_of_the_cross_section_per_fOhm_m2": 1.15, "the_bulk's_per_fOhm_m2": 1.11, "over_the_bulk's": 1.04, "quanta_with_the_chemical_potential_shifted_by_eV": {"-0.2": 24.6, "-0.1": 22.0, "+0.1": 18.1, "+0.2": 16.1}, "conductivity_over_the_bulk's_if_all_states_had_one_lifetime": 1.13}, "[1-100]": {"in_quanta_of_2e2_over_h_per_nm_of_width": 20.1, "per_area_of_the_cross_section_per_fOhm_m2": 1.16, "the_bulk's_per_fOhm_m2": 1.11, "over_the_bulk's": 1.05, "quanta_with_the_chemical_potential_shifted_by_eV": {"-0.2": 24.5, "-0.1": 22.1, "+0.1": 18.3, "+0.2": 16.4}, "conductivity_over_the_bulk's_if_all_states_had_one_lifetime": 1.13}}, "density_of_states_at_the_chemical_potential_per_eV_and_atom_of_the_conductor": 0.633, "the_bulk's_density_of_states": 0.708, "work_function_eV": 4.97, "excess_energy_eV_per_atom": 0.375, "excess_energy_per_nominal_surface_J_m2": 2.73}, "PBEsol": {"lengths_scaled_by": 0.9967, "ballistic_conductance_along": {"[11-20]": {"in_quanta_of_2e2_over_h_per_nm_of_width": 20.6, "per_area_of_the_cross_section_per_fOhm_m2": 1.2, "the_bulk's_per_fOhm_m2": 1.16, "over_the_bulk's": 1.03, "quanta_with_the_chemical_potential_shifted_by_eV": {"-0.2": 25.0, "-0.1": 22.8, "+0.1": 18.7, "+0.2": 16.7}, "conductivity_over_the_bulk's_if_all_states_had_one_lifetime": 1.14}, "[1-100]": {"in_quanta_of_2e2_over_h_per_nm_of_width": 20.8, "per_area_of_the_cross_section_per_fOhm_m2": 1.21, "the_bulk's_per_fOhm_m2": 1.16, "over_the_bulk's": 1.04, "quanta_with_the_chemical_potential_shifted_by_eV": {"-0.2": 24.9, "-0.1": 22.9, "+0.1": 19.0, "+0.2": 17.0}, "conductivity_over_the_bulk's_if_all_states_had_one_lifetime": 1.14}}, "density_of_states_at_the_chemical_potential_per_eV_and_atom_of_the_conductor": 0.662, "the_bulk's_density_of_states": 0.742, "work_function_eV": 5.03, "excess_energy_eV_per_atom": 0.402, "excess_energy_per_nominal_surface_J_m2": 2.95}, "RPBE": {"lengths_scaled_by": 1.0086, "ballistic_conductance_along": {"[11-20]": {"in_quanta_of_2e2_over_h_per_nm_of_width": 20.1, "per_area_of_the_cross_section_per_fOhm_m2": 1.15, "the_bulk's_per_fOhm_m2": 1.1, "over_the_bulk's": 1.05, "quanta_with_the_chemical_potential_shifted_by_eV": {"-0.2": 24.8, "-0.1": 22.5, "+0.1": 18.0, "+0.2": 16.0}, "conductivity_over_the_bulk's_if_all_states_had_one_lifetime": 1.13}, "[1-100]": {"in_quanta_of_2e2_over_h_per_nm_of_width": 20.3, "per_area_of_the_cross_section_per_fOhm_m2": 1.16, "the_bulk's_per_fOhm_m2": 1.1, "over_the_bulk's": 1.06, "quanta_with_the_chemical_potential_shifted_by_eV": {"-0.2": 24.7, "-0.1": 22.5, "+0.1": 18.3, "+0.2": 16.3}, "conductivity_over_the_bulk's_if_all_states_had_one_lifetime": 1.13}}, "density_of_states_at_the_chemical_potential_per_eV_and_atom_of_the_conductor": 0.702, "the_bulk's_density_of_states": 0.775, "work_function_eV": 4.75, "excess_energy_eV_per_atom": 0.336, "excess_energy_per_nominal_surface_J_m2": 2.41}, "PBEsol+SOC": {"lengths_scaled_by": 0.9967, "ballistic_conductance_along": {"[11-20]": {"in_quanta_of_2e2_over_h_per_nm_of_width": 19.1, "per_area_of_the_cross_section_per_fOhm_m2": 1.11, "the_bulk's_per_fOhm_m2": 0.973, "over_the_bulk's": 1.14, "quanta_with_the_chemical_potential_shifted_by_eV": {"-0.2": 21.8, "-0.1": 21.2, "+0.1": 17.1, "+0.2": 16.0}, "conductivity_over_the_bulk's_if_all_states_had_one_lifetime": 1.16}, "[1-100]": {"in_quanta_of_2e2_over_h_per_nm_of_width": 19.0, "per_area_of_the_cross_section_per_fOhm_m2": 1.1, "the_bulk's_per_fOhm_m2": 0.974, "over_the_bulk's": 1.13, "quanta_with_the_chemical_potential_shifted_by_eV": {"-0.2": 21.4, "-0.1": 21.0, "+0.1": 17.3, "+0.2": 16.3}, "conductivity_over_the_bulk's_if_all_states_had_one_lifetime": 1.16}}, "density_of_states_at_the_chemical_potential_per_eV_and_atom_of_the_conductor": 0.71, "the_bulk's_density_of_states": 0.667}}, "agreement_on_the_conductance_per_area": {"[11-20]": {"range_across_methods_as_percent_of_their_mean": 8, "it_is": "within 3% of the bulk's in at least one method"}, "[1-100]": {"range_across_methods_as_percent_of_their_mean": 9, "it_is": "above the bulk's in every method"}}, "inside_the_film": {"about": "In r²SCAN. The shares of the conductance along [11-20] weigh each state by its projections on the atoms' spheres, which favour d orbitals.", "layers": 6, "spacings_of_the_top_layers_in_the_bulk_and_here_A": [[2.231, 2.08], [2.231, 2.331], [2.231, 2.142]], "percent_of_the_conductance_by_layer_from_the_top": [["Re", 19.9], ["Re", 14.1], ["Re", 16.0], ["Re", 16.0], ["Re", 14.1], ["Re", 19.9]]}, "structure_in_r²SCAN": {"repeat_A": [[2.7583, 0.0, 0.0], [1.3791, 2.3887, 0.0]], "currents'_directions": {"[11-20]": [1.0, 0.0, 0.0], "[1-100]": [0.0, -1.0, 0.0]}, "atoms_A": [["Re", 2.758, 1.592, 7.618], ["Re", 1.379, 0.796, 9.698], ["Re", 2.758, 1.592, 12.029], ["Re", 1.379, 0.796, 14.171], ["Re", 2.758, 1.592, 16.502], ["Re", 1.379, 0.796, 18.582]]}, "run_times": ["r²SCAN relaxation of a bulk crystal, in VASP, 2 runs (2 atoms): 23 to 32 s each on 16 vCPUs (AMD EPYC).", "r²SCAN bands of a bulk crystal, in VASP (2 atoms): 216 s on 16 vCPUs (AMD EPYC).", "PBEsol relaxation of a bulk crystal, in VASP, 2 runs (2 atoms): 10 to 29 s each on 16 vCPUs (AMD EPYC).", "PBEsol bands of a bulk crystal, in VASP (2 atoms): 91 s on 16 vCPUs (Intel Xeon).", "RPBE relaxation of a bulk crystal, in VASP, 2 runs (2 atoms): 10 to 31 s each on 16 vCPUs (AMD EPYC, Intel Xeon).", "RPBE bands of a bulk crystal, in VASP (2 atoms): 67 s on 16 vCPUs (AMD EPYC).", "PBEsol bands with spin–orbit coupling of a bulk crystal, in VASP (2 atoms): 320 s on 16 vCPUs (Intel Xeon).", "PBEsol relaxation of a film, in VASP, 2 runs (6 atoms): 70 to 384 s each on 16 vCPUs (AMD EPYC).", "r²SCAN relaxation of a film, in VASP (6 atoms): 188 s on 16 vCPUs (Intel Xeon).", "r²SCAN single point of a film, in VASP, 2 runs (6 atoms): 215 to 322 s each on 16 vCPUs (AMD EPYC).", "r²SCAN bands of a film, in VASP (6 atoms): 2,642 s on 16 vCPUs (AMD EPYC).", "r²SCAN single point of a bulk crystal, in VASP (2 atoms): 23 s on 16 vCPUs (Intel Xeon).", "PBEsol bands of a film, in VASP (6 atoms): 970 s on 16 vCPUs (Intel Xeon).", "PBEsol single point of a bulk crystal, in VASP (2 atoms): 15 s on 16 vCPUs (Intel Xeon).", "RPBE bands of a film, in VASP (6 atoms): 1,093 s on 16 vCPUs (Intel Xeon).", "RPBE single point of a bulk crystal, in VASP (2 atoms): 13 s on 16 vCPUs (AMD EPYC).", "PBEsol bands with spin–orbit coupling of a film, in VASP (6 atoms): 5,322 s on 16 vCPUs (Intel Xeon)."]}